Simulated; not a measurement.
{"formula": "Ni8GaAs2", "space_group": "Immm", "property": "optical response and colour of a metal", "method": {"name": "r²SCAN", "program": "dft", "known_error": "In our tests on 21 metals, its reflectance near 633 nm missed the measured one by 4 percentage points in the median, but by 19 to 28 in copper, TiN and AuAl₂, and in an earlier test by 38 in VN."}, "notes": ["The spectrum is that of independent particles, without local fields or spin–orbit coupling. The free electrons' damping isn't calculated, but taken as 0.1 eV. The transitions between bands are smeared by 0.1 eV, and their lifetimes, which would smooth peaks and dips, are left out.", "A reflectance is a flat surface's at normal incidence, and the colour is that of its mirror reflection in daylight. They and ε are means over polarisations. The film is free-standing and has that mean ε, and the sunlight is AM1.5G. The sphere is far smaller than the wavelength, and a value for a range is a mean over photon energy.", "The lowest plasmon is taken as the first energy at which ε₁ rises through zero with an ε₂ under 2, or under 5 if that zero is sharp. The strongest peak of energy loss can lie far higher. Over 8 eV ε₁ often grazes zero, so the plasmon can be many eV wide, and another zero could have counted. Its energy hasn't been tested against measurement."], "values": {"unscreened_plasma_energy_of_free_electrons_eV": 3.54, "least_unscreened_plasma_energy_over_polarisations_eV": 2.99, "polarisation_of_plasmon_and_onset": "along b", "lowest_plasmon_eV": 18.91, "interband_onset_eV": null, "reflectance_percent": {"450 nm": 46, "550 nm": 57, "633 nm": 61, "650 nm": 61}, "permittivity_at_633_nm": {"ε1": -7.2, "ε2": 17}, "interband_ε2": {"0.5 eV": 83, "0.75 eV": 68, "1 eV": 53, "1.25 eV": 35, "1.5 eV": 27, "2 eV": 16, "3 eV": 9.7, "5 eV": 7.1}, "plasmonic_quality_−ε1/ε2_at_633_nm": 0.43, "colour_CIELAB": {"L*": 80, "a*": -1, "b*": 11, "C*": 11}, "sunlight_absorbed_by_an_opaque_piece_percent": 37, "daylight_through_a_10_nm_film_percent": 29, "width_of_hyperbolic_range_eV": 0.0, "absorption_of_a_small_sphere_in_water_um2_per_um3": {"400 to 700 nm": 21, "700 to 1350 nm": 4.4}, "mean_interband_ε2_from_800_to_2500_nm": 51}, "structure": {"cell": {"a": 3.615, "b": 6.503, "c": 10.886}, "sites": [["Ni", "4g", 0, 0.2884, 0], ["Ni", "4i", 0, 0, 0.1512], ["Ni", "8l", 0, 0.2331, 0.3343], ["Ga", "2b", 0, 0.5, 0.5], ["As", "4j", 0.5, 0, 0.3242]], "relaxed_in": "r²SCAN", "starting_structure": "a calculated one from the Alexandria database"}, "ground_state": {"method": "r²SCAN", "program": "dft", "energy_above_hull_meV_per_atom": 36, "magnetic_order": "none"}, "notes_on_the_results": {"notes": ["The free electrons' plasma energy is 3.54 eV (3.0 along a, 4.1 along b and 3.4 along c). The plasmon is given for light polarised along b, where the crystal conducts best. That polarisation's ε₁ first rises through zero at 4.35 eV, but with an ε₂ of 7.8 that is too damped to count as a plasmon. The lowest zero that is sharp, or has little loss, is the plasmon at 18.91 eV.", "For light polarised along b, the ε₂ of the transitions between bands is already over 1 at 0.3 eV, the lowest energy that is looked at, so no onset is given. A clear window, in which it stays under 1 just above the plasmon, is looked for only where the plasmon lies under 5 eV.", "At 633 nm, depending on the polarisation, it reflects 56% along a, 65% along b and 61% along c, a contrast of 10 points by the unrounded values.", "The absorption of a small sphere of it in water has no strong, clear peak between 0.5 and 5 eV, but rises to 56 μm² per μm³ by 5 eV. The sphere's plasmon needs ε₁ near −3.5 and a small ε₂.", "From 3.53 eV to 4.35 eV, ε₁ is negative for one polarisation and positive for another, and that is the widest of several such stretches. But to count as hyperbolic it has to be larger in size than ε₂ in both, and no such range is 0.05 eV wide. Within that stretch it comes nearest at 3.60 eV, where ε is −0.49 + 7.2i along a, −0.46 + 9.5i along b and 0.48 + 7.2i along c."]}, "run_times": {"this_property": ["r²SCAN single point with independent-particle optics (11 atoms, 480 k-points, 240-point k-mesh for the optics, 177 bands, k·p interpolation between the k-points): 2.3 min on 4 vCPUs (AMD EPYC)."]}}